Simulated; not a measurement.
{"formula": "YS", "space_group": "Fm-3m", "property": "sound speeds, the Debye temperature, and rough estimates of the thermal conductivity", "method": {"name": "Christoffel's equation for sound, starting from the crystal as relaxed in BEEF-vdW", "program": "VASP 6.6.1", "run_in": "BEEF-vdW", "by_quantity": ["Debye temperature, longitudinal speed of sound, transverse speed of sound: BEEF-vdW, from the elastic constants"], "in_general": "The elastic constants, from strained cells in the ground state's own method, give the speeds and the Debye temperature. Cahill's model gives the conductivity of a glass, and Slack's formula a rough one for the crystal, with no scattering calculated and the anharmonicity guessed from Poisson's ratio. In our test on 51 measured crystals, with r²SCAN's elastic constants, Slack's was typically off by a factor of 2.6, either way. The ground state's own program gives the stresses. Our own scripts fit the elastic constants to them, and apply the published formulas."}, "structure": {"cell": {"a": 5.542}, "sites": [["Y", "4a", 0, 0, 0], ["S", "4b", 0.5, 0.5, 0.5]], "relaxed_in": "BEEF-vdW", "starting_structure": "a measured one from the Crystallography Open Database"}, "values": {"longitudinal_sound_speed_of_a_polycrystal_in_km/s": 5.62, "shear_sound_speed_of_a_polycrystal_in_km/s": 2.99, "Debye_mean_of_the_sound_speeds_in_km/s": 3.13, "highest_sound_speed_in_any_direction_in_km/s": 6.94, "lowest_sound_speed_in_any_direction_in_km/s": 2.13, "acoustic_impedance_of_a_polycrystal_in_MRayl": 26.5, "Debye_temperature_from_the_elastic_constants_in_K": 336, "least_lattice_thermal_conductivity_at_300_K_by_Cahill's_model_in_W/(m_K)": 0.76, "lattice_thermal_conductivity_at_300_K_by_Slack's_formula_in_W/(m_K)": null}, "notes_on_the_results": {"notes": ["Sound, from the elastic constants by VASP's BEEF-vdW: in a polycrystal 5.62 km/s lengthwise and 2.99 in shear, from a bulk modulus of 92.8 GPa, a shear modulus of 42.3 GPa and a density of 4.72 g/cm³. Its acoustic impedance is 26.5 MRayl.", "The three waves' speeds in km/s are 6.94, 2.13 and 2.13 along a. Over all directions they range from 2.13 to 6.94.", "Debye temperature: 336 K, from a mean speed of 3.13 km/s, which is over the single crystal's directions and weights the slowest waves most.", "Cahill's model gives 0.76 W/(m K) at 300 K for the conductivity that its lattice would have as a glass, which is roughly the least that it could have.", "In BEEF-vdW it is a metal, whose electrons carry and scatter heat, so Slack's estimate is left out."]}, "run_times": {"this_calculation": ["The learned potential PET-OMat, finite-difference Hessian to precondition DFT's relaxation, 2 runs (2 atoms): 1 s each on 4 vCPUs (AMD EPYC).", "VASP, BEEF-vdW relaxation in a fixed cell for the elastic constants, 2 runs (2 atoms, 21×21×21 k-mesh, 1 step): 1.8 to 2.5 min each on 16 vCPUs (AMD EPYC).", "Together these used 69 vCPU-minutes."]}}